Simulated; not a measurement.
{"material": "amorphous SiO₂/largely crystalline HfO₂ with an oxide layer of 75% V and 25% Dy", "family": "dipole layers between amorphous silica and largely crystalline hafnia", "design": {"dopant": "V", "codopant": "Dy", "share": 25}, "added_cations_1e14_per_cm2": {"Dy": 1.81, "V": 5.44}, "method": "Learned potentials made this structure. NEP89 quenched the two films, and PET-MAD relaxed them, and then, with every mass set to 25 u, melted the middle of the stack at 5000 K, held it at 3200 K for 4.5 ps, cooled it to 1400 K in 9 ps and then to 100 K, and relaxed it. r²SCAN in our DFT code at 500 eV (PAW, Γ point, dipole correction) then relaxed it for up to 12 steps, towards 0.12 eV/Å. Atoms tagged 0 stayed where the potentials put them, and those tagged 2 moved as one body. The undoped stacks' and crystalline oxides' values were calculated beforehand in our DFT code, with the same PAW files. A threshold shift is the vacuum step of a blank, which is the same stack with a layer of HfO₂, less this stack's. The learned potential is poor for open 4f shells, so it melted Y in place of Dy, and only the DFT relaxation tells the two apart. There Dy is trivalent, with its 4f electrons held in the core, so their levels are left out of the gap.", "check_against_measurements": "This method missed its check: for six elements, differences between mean shifts were 0.32 V off, where 0.25 was allowed and predicting no change gives 0.44. That supports a large change's direction, and not its size. The other quantities are unchecked. Measured with Dy alone, in other stacks: about −0.25 V from a 1 nm cap, of which an unknown share reached the interface (Van Elshocht et al., Journal of Vacuum Science and Technology B 27, 209, 2009). No measured shift was compared for V.", "limits": "There is no silicon channel, gate metal or fixed charge, and the layer was put at the interface by hand. The potentials have no explicit long-range electrostatics. PET-MAD's energies favour large dipoles more than r²SCAN's do, so it probably exaggerates differences between layers. The slab's free faces can set its gap. The melt's height is fixed by an assumed volume for each oxide, which the added thickness mostly repeats.", "note": "This is one small glass. Its step scatters from glass to glass by 0.6 to 1.2 V, depending on the layer, so only the mean of many is a prediction. A state's shares are as our DFT code divides it among the atoms, and another division would give other shares.", "caution": "Some of these results are doubtful; see the notes after them.", "zero_of_the_shifts": "The blank only adds HfO₂ to HfO₂, which should shift nothing, yet its vacuum step lies 0.26 ± 0.05 V from that of the stack with no layer, for an unknown cause. So the zero of these shifts is unsure by about that much, and those from the blank were mostly more negative than the measured ones. This layer's mean shift is negative from the blank and positive from the stack with no layer, so the calculation doesn't show which way it moves a threshold.", "threshold_shift_of_all_cells_V": {"mean": -0.246, "standard_error": 0.07, "cells": 124, "mean_from_the_stack_with_no_layer": 0.017}, "r2SCAN": {"vacuum_step_hafnia_less_silica_eV": -0.556, "slab_gap_eV": 2.366, "highest_filled_state_shares": {"O": 0.95, "Si": 0.0, "Hf": 0.04, "V": 0.0, "Dy": 0.0}, "lowest_empty_state_shares": {"O": 0.26, "Si": 0.0, "Hf": 0.03, "V": 0.71, "Dy": 0.0}, "threshold_shift_V": -0.413, "largest_force_left_eV_per_angstrom": 0.065, "dopants": {"Dy": {"effective_coordination_number": 5.47, "oxygen_bond_angstrom": 2.275, "share_of_its_oxygens_on_Si": 0.0, "share_of_its_oxygens_on_Hf": 0.75}, "V": {"effective_coordination_number": 4.07, "oxygen_bond_angstrom": 1.731, "share_of_its_oxygens_on_Si": 0.2, "share_of_its_oxygens_on_Hf": 0.56}}, "Si_O_Si_bridges": 44, "oxygens_on_one_Si": 8, "O_O_bonds": 0}, "structure_from_the_learned_potentials": {"cell_angstrom": [10.5, 10.5, 30.0], "elements": "O O O Si O O Si O O Si Si Si O O Si Si O Si O Si O Si Si Si O O Si O Si O O O Si Si O O Si O O Si O O Si O O O O O O O O O O Si O Si Si O O Si O O O O O O O O Si O O O O Hf Hf O O O O O O O O Hf Hf O O Hf O O O Hf O O O O Hf Hf O O O O Hf O Hf O O O Hf O Hf Hf O O O O O Hf Hf Hf O O O Hf Hf O O Hf O Hf O O O Hf O Hf O O O O Hf O Hf O O O V O O O O V O O O O O Dy O O O V V O V Dy O V O O", "tags": "01101111001111000100001000001101110101111011110100001100111001111000101021211221222121121211111111222211122221221211122112212211122222112112221111111111111111111111111111", "positions_angstrom": [[9.99, 1.163, 5.398], [4.211, 2.036, 10.807], [4.541, 6.184, 13.283], [6.334, 0.602, 7.188], [10.453, 8.516, 9.336], [7.772, 4.865, 12.718], [6.843, 4.569, 11.441], [0.803, 9.374, 11.627], [8.33, 4.993, 7.891], [7.31, 4.896, 9.155], [10.485, 1.663, 9.319], [4.175, 8.634, 9.821], [7.857, 9.137, 10.47], [0.406, 2.782, 10.429], [10.016, 8.405, 7.779], [2.273, 7.023, 7.008], [2.165, 5.665, 6.11], [9.193, 5.658, 12.692], [5.89, 4.426, 8.474], [10.462, 2.546, 6.187], [2.137, 4.033, 8.18], [7.879, 7.685, 5.965], [3.956, 3.574, 11.255], [8.198, 4.75, 6.274], [9.816, 9.944, 7.278], [5.176, 10.099, 6.636], [4.969, 8.501, 6.858], [7.59, 0.715, 6.17], [5.153, 0.816, 11.319], [6.823, 5.899, 10.373], [8.616, 7.689, 7.403], [5.404, 3.994, 11.92], [0.982, 3.998, 11.334], [7.95, 8.232, 11.806], [2.608, 6.528, 8.533], [7.676, 3.721, 10.274], [9.007, 10.452, 5.953], [10.374, 4.603, 12.344], [3.788, 4.642, 10.06], [7.693, 0.195, 9.986], [2.493, 0.197, 14.251], [3.49, 7.952, 6.414], [4.915, 7.513, 12.462], [9.475, 6.294, 14.143], [9.068, 1.013, 9.793], [1.928, 9.425, 17.225], [8.546, 9.016, 5.201], [8.976, 6.957, 11.702], [6.987, 0.029, 8.553], [0.841, 7.789, 7.058], [8.214, 6.169, 5.431], [1.482, 3.083, 5.827], [4.363, 7.475, 10.938], [0.094, 7.135, 15.011], [6.249, 7.796, 6.12], [5.566, 3.624, 7.076], [2.468, 5.141, 9.296], [6.737, 1.012, 11.016], [1.066, 0.461, 9.464], [2.477, 4.132, 6.595], [10.492, 2.224, 7.77], [4.551, 9.976, 15.707], [4.748, 9.994, 10.488], [2.587, 8.91, 9.623], [4.058, 8.653, 13.289], [5.664, 2.043, 7.388], [4.088, 3.887, 6.447], [4.992, 8.235, 8.447], [1.116, 9.443, 10.014], [6.736, 4.058, 6.027], [1.255, 5.256, 10.34], [9.41, 3.754, 5.844], [3.723, 0.461, 22.785], [9.464, 4.036, 20.691], [2.311, 5.718, 23.27], [0.684, 4.722, 16.968], [10.385, 9.22, 20.953], [8.932, 2.219, 24.749], [8.934, 9.215, 24.75], [9.972, 6.979, 16.46], [1.196, 0.468, 22.984], [6.447, 3.97, 22.985], [0.874, 9.219, 24.796], [3.382, 5.98, 14.891], [10.228, 0.468, 24.377], [5.226, 9.141, 20.742], [8.137, 10.202, 18.931], [2.312, 9.218, 23.27], [0.91, 2.736, 15.035], [8.933, 5.72, 24.752], [8.729, 4.818, 18.87], [4.152, 4.104, 20.633], [2.976, 3.845, 19.139], [2.622, 2.141, 21.17], [2.747, 5.762, 21.106], [8.656, 9.29, 12.854], [1.406, 9.252, 19.357], [1.504, 2.126, 19.493], [8.975, 7.462, 22.792], [3.682, 9.216, 24.743], [8.976, 0.464, 22.794], [0.873, 2.219, 24.798], [6.893, 5.717, 19.182], [5.704, 8.827, 18.237], [9.379, 7.424, 20.688], [6.448, 0.47, 22.984], [3.722, 3.965, 22.786], [1.194, 3.968, 22.982], [4.975, 7.468, 24.372], [10.476, 5.741, 20.978], [7.563, 9.219, 23.277], [2.31, 2.219, 23.269], [5.849, 0.652, 19.428], [6.121, 2.218, 24.798], [2.584, 9.179, 21.138], [3.026, 7.754, 18.962], [5.119, 2.298, 21.006], [4.975, 0.467, 24.37], [10.228, 3.968, 24.376], [8.957, 5.265, 16.904], [10.321, 2.108, 20.954], [1.197, 7.467, 22.984], [6.448, 7.47, 22.986], [3.971, 7.559, 20.746], [4.975, 3.968, 24.371], [6.122, 5.718, 24.799], [8.592, 3.562, 16.002], [4.156, 0.477, 20.738], [6.767, 1.5, 15.812], [7.562, 2.219, 23.276], [3.68, 2.216, 24.74], [3.682, 5.719, 24.741], [0.875, 5.717, 24.796], [10.227, 7.467, 24.376], [7.874, 5.623, 21.11], [3.862, 8.808, 17.287], [3.724, 7.464, 22.785], [2.951, 0.368, 19.2], [0.28, 7.549, 19.159], [8.972, 3.966, 22.794], [7.562, 5.719, 23.278], [6.122, 9.22, 24.798], [9.312, 0.372, 20.62], [0.3, 0.446, 19.098], [4.96, 0.682, 12.934], [9.322, 0.825, 16.374], [6.865, 9.251, 19.474], [3.962, 7.172, 16.276], [10.412, 0.662, 13.568], [7.123, 5.899, 17.233], [5.918, 3.841, 19.334], [4.044, 10.203, 14.108], [7.774, 9.374, 21.187], [7.715, 7.616, 19.409], [7.78, 2.213, 20.994], [5.145, 6.002, 20.246], [2.468, 3.632, 12.008], [1.486, 5.66, 19.195], [0.441, 3.793, 19.344], [0.238, 8.741, 14.578], [3.164, 4.202, 15.669], [8.079, 1.97, 16.568], [6.568, 2.217, 19.71], [1.755, 2.088, 17.336], [10.337, 9.65, 13.093], [0.882, 0.484, 15.946], [7.671, 2.214, 18.369], [1.653, 3.482, 16.269], [6.508, 7.856, 12.44], [1.545, 6.539, 14.626]]}, "structure_after_r2SCAN": {"cell_angstrom": [10.5, 10.5, 30.0], "elements": "O O O Si O O Si O O Si Si Si O O Si Si O Si O Si O Si Si Si O O Si O Si O O O Si Si O O Si O O Si O O Si O O O O O O O O O O Si O Si Si O O Si O O O O O O O O Si O O O O Hf Hf O O O O O O O O Hf Hf O O Hf O O O Hf O O O O Hf Hf O O O O Hf O Hf O O O Hf O Hf Hf O O O O O Hf Hf Hf O O O Hf Hf O O Hf O Hf O O O Hf O Hf O O O O Hf O Hf O O O V O O O O V O O O O O Dy O O O V V O V Dy O V O O", "tags": "01101111001111000100001000001101110101111011110100001100111001111000101021211221222121121211111111222211122221221211122112212211122222112112221111111111111111111111111111", "positions_angstrom": [[9.99, 1.163, 5.398], [4.282, 2.083, 10.754], [4.821, 6.205, 13.234], [6.334, 0.602, 7.188], [10.485, 8.524, 9.328], [7.851, 4.96, 12.73], [6.916, 4.619, 11.461], [0.908, 9.415, 11.607], [8.33, 4.993, 7.891], [7.31, 4.896, 9.155], [10.538, 1.669, 9.31], [4.215, 8.666, 9.825], [7.992, 9.187, 10.459], [0.486, 2.768, 10.424], [10.016, 8.405, 7.779], [2.273, 7.023, 7.008], [2.165, 5.665, 6.11], [9.309, 5.701, 12.691], [5.89, 4.426, 8.474], [10.462, 2.546, 6.187], [2.137, 4.033, 8.18], [7.879, 7.685, 5.965], [4.024, 3.609, 11.238], [8.198, 4.75, 6.274], [9.816, 9.944, 7.278], [5.176, 10.099, 6.636], [4.969, 8.501, 6.858], [7.59, 0.715, 6.17], [5.217, 0.864, 11.267], [6.856, 5.923, 10.363], [8.616, 7.689, 7.403], [5.476, 4.013, 11.904], [1.044, 3.985, 11.34], [8.125, 8.31, 11.81], [2.608, 6.528, 8.533], [7.716, 3.749, 10.285], [9.007, 10.452, 5.953], [10.418, 4.572, 12.335], [3.823, 4.676, 10.048], [7.751, 0.22, 9.956], [2.715, 0.184, 14.316], [3.49, 7.952, 6.414], [5.097, 7.569, 12.442], [9.741, 6.351, 14.102], [9.11, 1.052, 9.761], [2.478, 9.485, 17.249], [8.546, 9.016, 5.201], [9.092, 6.993, 11.69], [6.987, 0.029, 8.553], [0.841, 7.789, 7.058], [8.214, 6.169, 5.431], [1.482, 3.083, 5.827], [4.461, 7.536, 10.955], [0.411, 7.168, 14.933], [6.249, 7.796, 6.12], [5.566, 3.624, 7.076], [2.487, 5.141, 9.293], [6.798, 1.043, 10.975], [1.108, 0.456, 9.414], [2.477, 4.132, 6.595], [10.492, 2.224, 7.77], [4.942, 10.091, 15.649], [4.777, 10.046, 10.453], [2.629, 8.904, 9.608], [4.254, 8.657, 13.344], [5.664, 2.043, 7.388], [4.088, 3.887, 6.447], [4.992, 8.235, 8.447], [1.162, 9.448, 9.993], [6.736, 4.058, 6.027], [1.287, 5.25, 10.348], [9.41, 3.754, 5.844], [4.408, 0.53, 22.78], [10.11, 4.096, 20.686], [2.996, 5.786, 23.264], [1.2, 4.747, 16.96], [11.052, 9.295, 20.948], [9.616, 2.288, 24.744], [9.618, 9.284, 24.745], [10.413, 6.985, 16.425], [1.88, 0.537, 22.979], [7.132, 4.038, 22.98], [1.559, 9.287, 24.791], [3.713, 6.093, 14.871], [10.912, 0.536, 24.371], [5.892, 9.156, 20.727], [8.769, 10.27, 18.921], [2.997, 9.286, 23.265], [1.383, 2.725, 15.065], [9.617, 5.788, 24.746], [9.304, 4.787, 18.864], [4.773, 4.157, 20.622], [3.598, 3.907, 19.125], [3.29, 2.203, 21.153], [3.379, 5.828, 21.096], [8.842, 9.349, 12.86], [2.022, 9.307, 19.369], [2.144, 2.199, 19.499], [9.66, 7.531, 22.787], [4.366, 9.284, 24.738], [9.66, 0.532, 22.788], [1.558, 2.287, 24.792], [7.504, 5.759, 19.214], [6.298, 8.935, 18.196], [9.989, 7.51, 20.674], [7.132, 0.539, 22.979], [4.407, 4.034, 22.781], [1.879, 4.036, 22.976], [5.66, 7.536, 24.366], [11.109, 5.822, 20.94], [8.248, 9.288, 23.272], [2.995, 2.288, 23.264], [6.506, 0.667, 19.499], [6.806, 2.287, 24.793], [3.254, 9.262, 21.133], [3.637, 7.82, 18.96], [5.765, 2.348, 20.981], [5.659, 0.536, 24.365], [10.912, 4.036, 24.37], [9.473, 5.251, 16.899], [10.994, 2.159, 20.958], [1.882, 7.536, 22.978], [7.133, 7.538, 22.981], [4.603, 7.614, 20.743], [5.66, 4.036, 24.365], [6.807, 5.786, 24.793], [9.095, 3.607, 15.9], [4.8, 0.503, 20.726], [7.242, 1.583, 15.563], [8.247, 2.288, 23.271], [4.365, 2.285, 24.735], [4.367, 5.788, 24.736], [1.56, 5.785, 24.791], [10.912, 7.536, 24.37], [8.538, 5.706, 21.107], [4.413, 8.897, 17.292], [4.409, 7.532, 22.78], [3.612, 0.403, 19.164], [0.871, 7.625, 19.133], [9.657, 4.035, 22.788], [8.247, 5.787, 23.273], [6.806, 9.289, 24.792], [9.963, 0.435, 20.614], [0.924, 0.514, 19.062], [5.057, 0.738, 12.884], [9.734, 0.857, 16.34], [7.484, 9.317, 19.44], [4.369, 7.285, 16.227], [10.623, 0.741, 13.57], [7.668, 5.914, 17.262], [6.517, 3.911, 19.36], [4.274, 10.235, 14.109], [8.456, 9.418, 21.17], [8.313, 7.672, 19.387], [8.464, 2.298, 20.903], [5.775, 6.064, 20.271], [2.539, 3.637, 11.995], [2.092, 5.736, 19.218], [1.071, 3.856, 19.342], [0.502, 8.778, 14.538], [3.631, 4.291, 15.61], [8.504, 2.027, 16.418], [7.177, 2.276, 19.692], [2.331, 2.154, 17.338], [10.524, 9.73, 13.117], [1.322, 0.541, 16.1], [8.051, 2.25, 18.19], [2.165, 3.522, 16.251], [6.667, 7.962, 12.411], [1.861, 6.58, 14.528]]}, "notes_on_the_results": {"known_limit": "Where our DFT code holds a lanthanide's 4f shell in the core, it uses pslibrary's PAW files with an added f projector. That projector was set by agreement with VASP, so a repeat in VASP isn't wholly independent. "}, "run_times": ["melt and quench of 2 cells with the learned potential PET-MAD, 64 runs (170 atoms): 2,067 to 5,485 s each on 4 vCPUs (AMD EPYC, Intel Xeon).", "r²SCAN relaxation in our DFT code, 127 runs (170 atoms): 118 to 1,572 s each on 16 vCPUs (AMD EPYC, Intel Xeon).", "HSE06 single point in our DFT code, 4 runs (170 atoms): 917 to 1,765 s each on 16 vCPUs (AMD EPYC, Intel Xeon)."]}